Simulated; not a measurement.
{"formula": "La3Au4Sn2", "space_group": "C2/m", "property": "Bader charges", "method": {"name": "r²SCAN, with Bader's analysis of the density", "program": "our DFT code", "known_error": "In our tests on over 100 crystals, our DFT code's and VASP's mean charges of an element differed by 0.01 e in the median, and by about 0.3 e at most, in perchlorates, where our DFT code's match a calculation with all the electrons."}, "notes": ["Sites are numbered by element in the order of the structure's list, and are given only where an element's atoms differ by 0.05 e or more.", "A Bader charge is not an oxidation state: in a salt it's usually smaller, and in an alloy it also counts how the atoms share the space.", "Our own script averages the atoms' charges, and gives any maximum of the density on a bond between two like atoms of a non-metal or metalloid to those atoms.", "Electrons between the atoms, as in an electride, count as an atom's unless the density has a maximum there.", "The values leave out spin–orbit coupling."], "structure": {"cell": {"a": 11.441, "b": 4.728, "c": 9.212, "beta": 112.9}, "sites": [["La", "2a", 0, 0, 0], ["La", "4i", 0.3517, 0, 0.3172], ["Au", "4i", 0.0821, 0, 0.4169], ["Au", "4i", 0.2828, 0, 0.9469], ["Sn", "4i", 0.365, 0, 0.7025]], "relaxed_in": "r²SCAN", "starting_structure": "a calculated one from the Alexandria database"}, "values": {"mean_charges_e": {"La": 1.62, "Au": -1.04, "Sn": -0.35}, "charges_of_unlike_sites_e": {"Au1": -1.08, "Au2": -1.0}, "mean_basin_volumes_Å3": {"La": 22.5, "Au": 27.2, "Sn": 26.6}}, "ground_state": {"method": "r²SCAN", "program": "our DFT code", "energy_above_hull_meV_per_atom": 15, "magnetic_order": "none"}, "run_times": {"this_property": ["Our DFT code, r²SCAN single point with Bader charges (9 atoms, 480 k-points): 17 s on 16 vCPUs (AMD EPYC)."]}}